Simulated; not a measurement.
{"formula": "RbNaMnCl6", "space_group": "P312", "property": "magnetic ground state among collinear orders", "method": {"name": "r²SCAN+U+rVV10 (U = 1.7 eV on Mn)", "program": "dft", "known_error": "On oxides and halides with a U in our tests, it told rightly whether a magnet has a net moment or is an antiferromagnet in 158 of 184, missed measured ordered moments by 0.3 μB on average, and gave an order to 10 of 11 that really have none. Its competing phases and elements may have used any of our builds. Put on one zero, their energies agreed within 0.13 meV per atom in nine of ten, but about one magnetic run in fifty ended in another state."}, "notes": ["The moments are spins alone, and a site's is that within a sphere whose radius is about 0.4 of its atom's shortest bond.", "In our tests on five chlorides and bromides, the gap in r²SCAN with a U was up to 1.5 eV too narrow."], "caution": "Some of these results are doubtful; see the notes after them.", "structure": {"cell": {"a": 6.685, "c": 6.805}, "sites": [["Rb", "1a", 0, 0, 0], ["Na", "1d", "1/3", "2/3", 0.5], ["Mn", "1f", "2/3", "1/3", 0.5], ["Cl", "6l", 0.3932, 0.0498, 0.6965]], "relaxed_in": "r²SCAN+U+rVV10 (U = 1.7 eV on Mn)", "starting_structure": "a calculated one from the Alexandria database"}, "values": {"magnetic_order": "ferromagnetic", "kind_of_order_is_decided_in_this_method": false, "net_moment_μB_per_formula_unit": 3.0, "magnetisation_T": 0.13, "site_moments_μB": {"Mn": 3.15, "Cl": -0.05}, "list_of_orders": [{"order": "spins opposed in none of the Mn–Mn pairs at 6.68 Å and all at 6.80 Å", "energy_meV_per_magnetic_atom": -0.1}, {"order": "parallel spins", "energy_meV_per_magnetic_atom": 0}, {"order": "spins opposed in 2/3 of the Mn–Mn pairs at 6.68 Å and all at 6.80 Å", "energy_meV_per_magnetic_atom": 0.5}, {"order": "spins opposed in 2/3 of the Mn–Mn pairs at 6.68 Å and none at 6.80 Å", "energy_meV_per_magnetic_atom": 0.6}]}, "ground_state": {"method": "r²SCAN+U+rVV10", "program": "dft", "energy_above_hull_meV_per_atom": 81}, "notes_on_the_results": {"notes": ["By their coarse meshes of k-points, the list's energies can be several meV off.", "The lowest orders that were compared lie within 1 meV per magnetic atom of each other, so in this method the crystal would order only below about 10 K, if at all, unless other pairs of spins couple more strongly.", "The magnetic order is undecided, since the lowest states are too close to rank with confidence. One of them has opposed spins and no net moment, and the values are for another.", "No state is clearly lower than this one, of those found from four collinear starts. The list's distances and energies, per Mn, are from rougher runs with fewer k-points, on the structure relaxed from parallel spins. With the full k-points, and relaxed only where that promised a gain, the best other state lies 0.1 meV per Mn lower. That is so slight that parallel spins are shown by convention."]}}